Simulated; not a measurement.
{"formula": "TlAg2CrCl8", "space_group": "P2/m", "property": "orbital make-up of the electronic states", "method": {"name": "r²SCAN+U+rVV10 (U = 1 eV on Cr), with Löwdin's projections of the states", "program": "our DFT code", "known_error": "In our tests on eleven compounds of Cr to Ni, VASP's U, which acts on other orbitals than our DFT code's, gave the d states 1 to 9 points more of the valence edge, in one made the lowest empty state another band's, and moved the d states' centre up by up to 0.4 eV and the anion's p down by up to 0.6 in the five where those were compared, while another choice of orbitals often changes a share by 10 to 60% of itself."}, "notes": ["Our DFT code projects the states on free atoms' orbitals, made orthogonal by Löwdin's method, and our own script averages over energy, so counts and shares are approximate.", "A shell's centre is the mean energy of the middle 80% of its filled states, over all its element's atoms, and its marks are the means around their 10% and 90% points. Its count includes its share of the bonds, so a formally empty shell has one too.", "Energies are from the valence-band top, and states are counted down to −12 eV, or −17 for Tl 6s, Tl 6p, Cr 3d and Cl 3p. A shell may have gaps between its marks, so its centre is a mean and needn't be a level. Weight in a distant band can pull a mark far out, and the centre too.", "The U lowers the filled states of the shell that it acts on and raises the empty ones, so these figures depend on its size.", "The shares of the highest filled and the lowest empty state are means over any states that are degenerate with them. Those within 0.3 eV can differ, since a flatter band nearby can outweigh that state.", "The rest of the states lies in shells that aren't named, such as most elements' outer s, or in no orbital, as between the atoms. Most metals' empty p shells aren't projected on, so their neighbours' counts and shares take in part of that weight.", "These states are calculated without spin–orbit coupling, which would split Tl 6p.", "The remaining notes are on the crystal's structure and ground state.", "In our tests on five chlorides and bromides, the gap in r²SCAN with a U was up to 1.5 eV too narrow.", "r²SCAN+U+rVV10 can choose the wrong magnetic order, or give one to a crystal that really has none."], "caution": "The crystal's structure or ground state is in some doubt; see the notes after the results.", "values": {"filled_shells": {"Tl 6s": {"electrons_per_atom": 1.1, "centre_eV": -6.88, "lower_mark_eV": -12.7, "upper_mark_eV": -3.6}, "Tl 6p": {"electrons_per_atom": 1.3, "centre_eV": null, "lower_mark_eV": null, "upper_mark_eV": -2.6}, "Ag 4d": {"electrons_per_atom": 9.9, "centre_eV": -2.06, "lower_mark_eV": -3.8, "upper_mark_eV": -0.6}, "Cr 3d": {"electrons_per_atom": 4.5, "centre_eV": -3.03, "lower_mark_eV": -5.6, "upper_mark_eV": -1.2}, "Cl 3p": {"electrons_per_atom": 5.4, "centre_eV": -2.98, "lower_mark_eV": -4.8, "upper_mark_eV": -1.1}}, "shares_within_0.3_eV_of_the_valence_band_top_percent": {"Cl 3p": 52, "Ag 4d": 44, "Cr 3d": 2, "the rest": 1}, "shares_within_0.3_eV_of_the_conduction_band_bottom_percent": {"Cl 3p": 41, "Tl 6s": 40, "Cr 3d": 5, "Ag 4d": 3, "the rest": 11}, "shares_of_the_highest_filled_state_percent": {"Cl 3p": 55, "Ag 4d": 40, "Cr 3d": 4, "the rest": 1}, "shares_of_the_lowest_empty_state_percent": {"Tl 6s": 40, "Cl 3p": 36, "Cr 3d": 5, "Ag 4d": 2, "the rest": 16}}, "structure": {"cell": {"a": 5.956, "b": 7.61, "c": 6.233, "beta": 93.16}, "sites": [["Tl", "1a", 0, 0, 0], ["Ag", "2l", 0.5, 0.2632, 0.5], ["Cr", "1b", 0, 0.5, 0], ["Cl", "2m", 0.2554, 0, 0.3366], ["Cl", "2n", 0.2305, 0.5, 0.3176], ["Cl", "4o", 0.2274, 0.2771, 0.8539]], "relaxed_in": "r²SCAN+U+rVV10 (U = 1 eV on Cr)", "starting_structure": "a calculated one from the Alexandria database"}, "ground_state": {"method": "r²SCAN+U+rVV10", "program": "our DFT code", "energy_above_hull_meV_per_atom": 30, "magnetic_order": "antiferromagnetic", "kind_of_order_is_decided_in_this_method": false}, "notes_on_the_results": {"notes": ["Part of Tl 6p lies far down, among the s bands, which pull its lower mark down to −15.5 eV, and can pull its centre too, which comes out at −8.27 eV, so neither is given as a value.", "The remaining notes are on the crystal's structure and ground state.", "The crystal's strongest bonds, judged by their lengths, formed layers before its relaxation, and now form a three-dimensional network.", "The magnetic order is undecided, since the lowest states are too close to rank with confidence.", "The gap depends on the order: in r²SCAN+U+rVV10 and on the same k-points, another state, with a net moment of 3.0 μB per formula unit, has a gap that is 0.24 eV narrower."]}, "run_times": {"this_property": ["Our DFT code, r²SCAN+U+rVV10 single point with density of states (24 atoms, 45 k-points, 360-point k-mesh for the density of states, spin-polarised): 3.4 min on 16 vCPUs (Intel Xeon)."]}}